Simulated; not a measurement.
{"formula": "Mg3MnAu4", "space_group": "P4/mmm", "property": "magnetocrystalline anisotropy and orbital moments", "method": {"name": "r²SCAN with spin–orbit coupling, in the projected form, by second variation, summed by tetrahedra", "program": "dft", "known_error": "On 20 ferromagnetic metals in our tests, given their measured structures and orders, it had the measured easy direction for 16 and the anisotropy constant within a factor of two for 10, but another order can reverse its sign. r²SCAN has no unique form for spins that can tilt. On 60 random magnets with small cells, in the DFT code but with smearing, older PAW data and coarser k-meshes, the spin–orbit part in its multicollinear form, which we trust less, differed from the projected form's by a median of 21%, and had the other sign for 6. In the projected form, second variation came within 10% of self-consistent runs for 56 of the 58 of those that had both."}, "notes": ["With so heavy an element, second variation can be a third off a self-consistent result.", "The anisotropy is for 0 K, and includes the dipolar energy. We haven't tested the orbital moments against measurements.", "An element's sites are numbered as they come in the structure.", "The remaining notes are on the crystal's structure and ground state.", "r²SCAN can give a metal moments that are too large, or that the real one lacks, and can choose the wrong order."], "caution": "The crystal's structure or ground state is in some doubt; see the notes after the results.", "values": {"anisotropy_constant_MJ_per_m3": -2.49, "anisotropy_energy_meV_per_magnetic_atom": -2.1, "easy_plane_at_right_angles_to": "c", "direction_is_clear_of_the_k_point_error": true, "field_that_turns_it_out_of_the_plane_T": 17, "spin_magnetisation_T": 0.37, "orbital_moments_μB": {"spins along c": {"Mn": -0.009, "Au2": 0.026}, "spins along a": {"Mn": -0.019, "Au2": 0.025}}}, "structure": {"cell": {"a": 3.266, "c": 12.941}, "sites": [["Mg", "1a", 0, 0, 0], ["Mg", "2g", 0, 0, 0.2533], ["Mn", "1b", 0, 0, 0.5], ["Au", "2h", 0.5, 0.5, 0.1262], ["Au", "2h", 0.5, 0.5, 0.3801]], "relaxed_in": "r²SCAN", "starting_structure": "a calculated one from the Alexandria database"}, "ground_state": {"method": "r²SCAN", "program": "dft", "energy_above_hull_meV_per_atom": 11, "magnetic_order": "ferromagnetic", "kind_of_order_is_decided_in_this_method": false}, "notes_on_the_results": {"notes": ["Spin–orbit coupling is added to the collinear state by second variation. In r²SCAN the spin moments within atomic spheres are Mn 4.24, Au2 0.05 μB.", "The spins lie in the plane at right angles to c. Along c they cost 2.15 meV per magnetic atom more, so K = −2.49 MJ/m³, to within about 0.17 from the k-points and how they are summed.", "In meV per magnetic atom, the energy along a less that along c is made of −1.97 from spin–orbit coupling in second variation with smearing, −0.04 from removing the smearing and −0.15 from the dipolar fields between the atoms (without a sample's shape). Half the change in each element's spin–orbit energy is Mg +0.00, Mn +0.16, Au −1.97. That splits what two elements cause together equally between them, and would add up to the first part if second order were exact.", "Orbital moments are means over a site's atoms, projected on orthogonalised (Löwdin) atomic orbitals, in second variation, and positive where parallel to the atom's spin.", "As a magnet it has no easy axis, and so no magnetic hardness.", "The dipolar part is summed over the spin density of the run without spin–orbit coupling. It leaves out each atom's field on itself, taking an atom to be all the points that lie nearest to it.", "In its projected form, r²SCAN sees the spin density only along the direction that is being tested, so a tilt of the spins away from that direction has no exchange field.", "The finest k-mesh has 7,776 points. The directions' energies are summed on it by tetrahedra, which have no smearing but converge more slowly with the k-mesh. The density, the spin and orbital moments and the elements' shares have a Gaussian smearing of 0.1 eV. The PAW data and the cutoff, of 528 eV, are the defaults of the DFT code.", "The remaining notes are on the crystal's structure and ground state.", "The magnetic order is undecided, since the lowest states are too close to rank with confidence."]}, "run_times": {"this_property": ["r²SCAN single point (8 atoms, 288 k-points, spin-polarised): 20 s on 4 vCPUs (Intel Xeon).", "NumPy and SciPy, dipolar sum over the spin density: 4 s on 4 vCPUs (Intel Xeon).", "r²SCAN single point with force-theorem magnetic anisotropy, continued from the converged state, 2 runs (8 atoms, 288 k-points, spin-polarised): 3.1 min (2,304-point k-mesh for the non-self-consistent bands) and 7.8 min (7,776-point k-mesh for the non-self-consistent bands) on 4 vCPUs (Intel Xeon).", "Together these used 45 vCPU-minutes."]}}